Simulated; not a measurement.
{"formula": "CuAl2CrTi2S8", "space_group": "Cm", "property": "piezoelectric response", "method": {"name": "r²SCAN+U (U = 1 eV on Cr and 1.4 eV on Ti), from the Berry phases and stresses of strained cells, the Born charges and the vibrations at Γ, at 0 K, with those charges from Berry phases, and with the electronic permittivity in HSE06, in its magnetic order and averaged over that order's domains", "program": "dft", "known_error": "In our tests of r²SCAN on three crystals like wurtzite, d₃₃ was 2 to 20% from the measured one, and a soft crystal's coefficients, or those whose electrons' and atoms' parts largely cancel, can be much further off; none of those tests was on a magnet or was in r²SCAN+U."}, "notes": ["Perturbation theory here doesn't take r²SCAN with spin, so the electronic permittivity, on which k² and g rest in part, is HSE06's. In our tests HSE06's electronic permittivity was 5% below the measured one in MnO, and 7 to 25% below PBEsol+U's in four oxides.", "The coefficients are the independent ones of one structural domain, in Voigt's notation, with x along a and y in the plane of a and b. e is for a held strain, and d for a free crystal. Both change sign in the inverted crystal.", "HSE06, or a U, can also open a gap in a crystal that is really a metal, and an insulator's response then doesn't apply to it.", "The remaining notes are on the crystal's structure and ground state.", "r²SCAN can give a metal moments that are too large, or that the real one lacks, and can choose the wrong order."], "caution": "Some of these results are doubtful; see the notes after them.", "structure": {"cell": {"a": 12.232, "b": 6.979, "c": 7.165, "beta": 124.82}, "sites": [["Cu", "2a", 0, 0, 0], ["Al", "2a", 0.2568, 0, 0.7612], ["Al", "2a", 0.6233, 0, 0.8801], ["Cr", "2a", 0.6273, 0, 0.3699], ["Ti", "4b", 0.3657, 0.2808, 0.3686], ["S", "2a", 0.3811, 0, 0.6169], ["S", "2a", 0.3822, 0, 0.1485], ["S", "2a", 0.8608, 0, 0.1102], ["S", "2a", 0.8636, 0, 0.6192], ["S", "4b", 0.1174, 0.2619, 0.6189], ["S", "4b", 0.1265, 0.2668, 0.1263]], "relaxed_in": "r²SCAN", "starting_structure": "a calculated one from the Materials Project"}, "values": {"largest_longitudinal_e_C_per_m2": 0.23, "largest_longitudinal_d_pC_per_N": 2.6, "largest_shear_d_pC_per_N": 5.5, "size_of_hydrostatic_d_pC_per_N": 0.8, "largest_longitudinal_g_mV_m_per_N": 26.1, "largest_thickness_coupling_k2_percent": 0.4, "largest_shear_thickness_coupling_k2_percent": 0.6, "largest_clamped_film_e31f_C_per_m2": 0.3, "largest_harvesting_figure_GPa": 0.77, "e_C_per_m2": {"e11": 0.16, "e12": -0.05, "e13": 0.0, "e15": 0.09, "e24": 0.01, "e26": -0.21, "e31": 0.08, "e32": 0.12, "e33": -0.02, "e35": 0.06}, "d_pC_per_N": {"d11": 1.7, "d12": -1.0, "d13": -0.2, "d15": 2.9, "d24": 1.4, "d26": -5.4, "d31": 0.5, "d32": 0.6, "d33": -0.5, "d35": 1.4}, "elastic_constants_GPa": {"C11": 156, "C12": 60.8, "C13": 60.0, "C22": 160, "C23": 55.2, "C33": 173, "C44": 36.1, "C55": 40.7, "C66": 41.5, "C15": -9.8, "C25": 8.2, "C35": -0.7, "C46": 7.2}}, "ground_state": {"method": "r²SCAN", "program": "dft", "energy_above_hull_meV_per_atom": 28, "magnetic_order": "antiferromagnetic"}, "notes_on_the_results": {"notes": ["In r²SCAN the gap is under 0.3 eV, so the crystal was relaxed again in r²SCAN+U, with a U of 1 eV on Cr and 1.4 eV on Ti. These results are for that crystal, and the structure that is given is the one from which it began. The new cell is 1.9% larger, and its gap on the k-mesh is 0.76 eV.", "The longitudinal e is largest in size along (x, y, z) = (0.90, 0.00, 0.44), at +0.23 C/m². Of that, +0.11 comes from the electrons with the atoms held, and +0.12 from the atoms' shifts, to which the vibration at 256 cm⁻¹ (70% S and 11% Al, by kinetic energy) gives +0.19.", "A plate's most nearly longitudinal thickness vibration has a coupling k² of up to 0.4%, with the plate's normal along (x, y, z) = (0.88, 0.00, 0.47). Along it, the static permittivity with the cell held is 11.2, and the stiffness against stretching is 139 GPa. A shear thickness vibration's k² is up to 0.6%, with the normal along (x, y, z) = (0.92, 0.39, 0.03). Its motion is along (x, y, z) = (0.23, −0.54, 0.81), with an e of 0.14 C/m² in size and a stiffness at zero field of 34.4 GPa. The static permittivity along that normal is 11.8.", "In a film that its substrate holds in the plane, the transverse coefficient e₃₁,f, which is the charge on its faces for a stretch in the plane, is up to 0.30 C/m² in size, with the film's normal along (x, y, z) = (0.54, 0.84, 0.08). With that normal, e₃₁,f is +0.30 C/m² for a stretch along (x, y, z) = (0.83, −0.54, 0.13), against +0.04 for one across that. Of the +0.30, +0.03 comes from the electrons with the atoms held, and +0.27 from the atoms' shifts. The harvesting figure e₃₁,f²/ε is up to 0.77 GPa, with the normal along (x, y, z) = (0.55, 0.83, 0.08), where the film's relative permittivity is 13.4.", "In size, the largest longitudinal d is 2.6 pC/N, along (x, y, z) = (0.90, 0.00, 0.44). The largest voltage coefficient g of a plate with electrodes on its faces, which is d over the free crystal's permittivity, both along its normal, is 26.1 mV m/N, along (x, y, z) = (0.89, 0.00, 0.45). The largest shear coefficient of any cut is 5.5 pC/N in size, with the field along b, and the shear in a plane that contains the field. The hydrostatic coefficient, which is the polarisation that an equal pressure on all sides gives, is 0.8 pC/N in size.", "The crystal has no gap in r²SCAN, and a separate run found one of 1.18 eV in HSE06.", "A comparison in PBEsol, with a U of 2.8 eV on Cr and 4 eV on Ti, on the crystal relaxed again, gave no result. One of its runs stopped before its end. That relaxation, and any run in PBEsol with phonons or Berry phases, count in this record's times, but not in its values.", "The remaining notes are on the crystal's structure and ground state.", "The ground state's bands, in r²SCAN, touch or overlap only slightly, and that functional can close a real gap."]}, "run_times": {"this_property": ["r²SCAN+U single point, 4 runs (28 atoms, spin-polarised): from 19 s (24 k-points) to 86 s (72 k-points) on 16 vCPUs (AMD EPYC), summing to 3.2 min.", "r²SCAN+U search for the lowest filling of the orbitals (28 atoms, 6 k-points, spin-polarised, light settings): 9.2 min on 4 vCPUs (Intel Xeon).", "r²SCAN+U relaxation (28 atoms, 36 k-points, spin-polarised, 8 steps): 67 s on 16 vCPUs (AMD EPYC).", "r²SCAN+U single point with band energies, 3 runs (28 atoms, 72 k-points, spin-polarised): from 27 s (bands at 15 k-points) to 1.8 min (bands at 143 k-points) on 16 vCPUs (AMD EPYC), summing to 3.1 min.", "r²SCAN+U finite-difference Γ-point phonons with their ground state (28 atoms, 72 k-points, spin-polarised): 4.1 h on 16 vCPUs (Intel Xeon).", "r²SCAN+U single point with Berry-phase polarisation, 98 runs (28 atoms, spin-polarised): from 78 s to 9.8 min (both of those: 144 k-points) on 16 vCPUs, summing to 5.8 h.", "HSE06 single point (28 atoms, 18 k-points, spin-polarised): 1.9 h on 16 vCPUs (Intel Xeon).", "HSE06 DFPT permittivity and Born charges with their ground state (28 atoms, 18 k-points, further k-points of its own for the field's response, spin-polarised): 40 min on 32 vCPUs (Intel Xeon).", "PBEsol+U single point, 4 runs (28 atoms, spin-polarised): from 15 s (24 k-points) to 37 s (84 k-points) on 16 vCPUs (AMD EPYC), summing to 98 s.", "PBEsol+U search for the lowest filling of the orbitals (28 atoms, 4 k-points, spin-polarised, light settings): 3.3 min on 4 vCPUs (Intel Xeon).", "PBEsol+U relaxation (28 atoms, 36 k-points, spin-polarised, 5 steps): 32 s on 16 vCPUs (AMD EPYC).", "PBEsol+U single point with band energies, 2 runs (28 atoms, 84 k-points, spin-polarised): 36 s (bands at 29 k-points) and 74 s (bands at 155 k-points) on 16 vCPUs (AMD EPYC).", "PBEsol+U DFPT Γ-point phonons, permittivity and Born charges with their ground state, unfinished (28 atoms, 48 k-points, spin-polarised): 10 h on 16 vCPUs (Intel Xeon).", "Together these used 374 vCPU-hours."]}}